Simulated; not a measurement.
{"formula": "CaCu3O4", "space_group": "Cmmm", "property": "Bader charges", "method": {"name": "r²SCAN+U (U = 3 eV on Cu), with Bader's analysis of the density", "program": "our DFT code", "known_error": "In our tests on over 100 crystals, our DFT code's and VASP's mean charges of an element differed by 0.01 e in the median, and by about 0.3 e at most, in perchlorates, where our DFT code's match a calculation with all the electrons."}, "notes": ["A Bader charge is not an oxidation state: in a salt it's usually smaller, and in an alloy it also counts how the atoms share the space.", "Our own script averages the atoms' charges, and gives any maximum of the density on a bond between two like atoms of a non-metal or metalloid to those atoms.", "The remaining notes are on the crystal's structure and ground state.", "A non-collinear magnetic order, of which none was calculated, may be lower.", "In our tests on ten oxides and oxychlorides of divalent Cu, the gap in r²SCAN with a U missed measured ones by 0.4 eV on average, and was from 1.0 too narrow to 0.4 too wide.", "r²SCAN+U can choose the wrong magnetic order, or give one to a crystal that really has none."], "caution": "The crystal's structure or ground state is in some doubt; see the notes after the results.", "values": {"mean_charges_e": {"Ca": 1.6, "Cu": 1.1, "O": -1.22}, "mean_basin_volumes_Å3": {"Ca": 11.5, "Cu": 11.4, "O": 12.6}}, "structure": {"cell": {"a": 5.436, "b": 10.862, "c": 3.262}, "sites": [["Ca", "2a", 0, 0, 0], ["Cu", "2c", 0.5, 0, 0.5], ["Cu", "4j", 0, 0.2509, 0.5], ["O", "8q", 0.2467, 0.1236, 0.5]], "relaxed_in": "r²SCAN+U (U = 3 eV on Cu)", "starting_structure": "a calculated one from the Alexandria database"}, "ground_state": {"method": "r²SCAN+U", "program": "our DFT code", "energy_above_hull_meV_per_atom": 60, "magnetic_order": "antiferromagnetic"}, "notes_on_the_results": {"notes": ["The remaining notes are on the crystal's structure and ground state.", "The crystal lies 60 meV per atom above another structure of this formula, one from the Materials Project in space group Pm-3n."]}, "run_times": {"this_property": ["Our DFT code, r²SCAN+U single point with Bader charges (16 atoms, 240 k-points, spin-polarised): 15 s on 16 vCPUs (AMD EPYC)."]}}